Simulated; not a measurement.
{"material": "amorphous Mg₀.₈Hf₀.₂O₀.₈₇N₀.₂₂ on Ge", "family": "amorphous insulators on silicon, germanium and other cubic channels", "design": {"channel": "Ge", "host": "Mg", "guest": "Hf", "share": 0.2, "nitrogen": 0.2}, "what": "one periodic stack of amorphous Mg₀.₈Hf₀.₂O₀.₈₇N₀.₂₂ and Ge(001), with two interfaces", "formula": "Hf15Mg60Ge88N20O76", "method": "A stack is periodic, with two abrupt interfaces on Ge(001), and has no native oxide, interlayer, hydrogen or fixed charge. The insulator has just enough extra anions to take the electrons of the faces' cut bonds. The insulator was melted and quenched between the faces by the learned potential PET-MAD, with every mass set to 25 u, under restraints that keep the channel whole, its back bonds free of anions, the anions apart and the film unpolarised. Then r²SCAN relaxed it for up to about eight steps at one k-point, with the channel's inner planes held, and lined up the two sides by the potentials at their atoms. The insulator's edges are medians over 6 cells of the glass alone, which PET-MAD quenched and r²SCAN relaxed. They are from PBE0 with 1/ε∞ of exact exchange, in one snapshot of PET-MAD's zero-point and 300 K vibrations. The channel's edges are HSE06's at r²SCAN's lattice, with the valence edge raised as spin–orbit coupling raises r²SCAN's. The code is our DFT code, but for the channel's lattice and spin–orbit shift and the glass's ε∞, which are VASP's.", "check_against_measurements": {"summary": "This method failed its check, against internal photoemission from one group on 12 channels and photoemission from seven groups on silicon. Between channels, a change in the insulator's conduction edge over the channel's valence edge was 0.68 eV off (root mean square), where 0.5 was allowed and predicting no change gives 0.70. A change of insulator was 0.69 eV off for electrons, against 0.64, and 0.87 for holes, against 0.92. Without silica, both were about twice as far off as predicting no change. Against internal photoemission, the conduction edges of insulators other than silica lay 0.5 eV too low on silicon, on average, and 0.5 eV too high on germanium. Barriers for holes were 0.7 eV too high on average, and Al₂O₃'s and HfO₂'s on silicon 0.9 to 2.3 eV too high. Nine of the alloy channels weren't compared, SiGe among them. The channel's gap, which the barrier for electrons subtracts, is unchecked, as are the density, the permittivity and the bonds.", "properties": {}}, "caveats": ["The potential feels no long-range field, and it sets where the ions near the interface end up, and so the interface's dipole. Melting eight pairs again in r²SCAN moved their mean barriers by up to 0.7 eV, and the standard errors leave that out.", "A stack has a gap if r²SCAN gives it over 0.3 eV at its one k-point. The others are averaged in, and the mean is unsound if they are the majority.", "By our own rule, a cell is partly crystallised if its cations' strongest Bragg peak is over half a perfect crystal's. Glassy ones have 0.15 to 0.4 of it, and some lie between.", "The hybrid's gaps of these glasses can miss those of real films by about 2 eV either way. Silica's is 9.9 eV against a measured 8.9 (Afanas'ev and Stesmans, 2000)."], "this_stack": {"electron_barrier_ev": 2.202, "hole_barrier_ev": 1.417, "r2scan_gap_at_one_k_point_ev": 0.377}, "mean_of_all_stacks": {"electron_barrier_ev": 1.945, "hole_barrier_ev": 1.674, "percent_with_a_gap": 50.0}, "partly_crystallised": false, "strongest_bragg_peak_of_the_cations": 0.196, "mean_atom_of_the_channel_faces": {"bonds_to_insulator_anions": 1.875, "bonds_to_insulator_cations": 0.25, "bonds_along_the_face": 0.0, "share_with_under_four_bonds": 0.125}, "largest_force_left_ev_angstrom": 0.041, "quench_ps": 13.8, "structure_from_learned_potential": {"lattice_angstrom": [[11.361, 0.0, 0.0], [0.0, 11.361, 0.0], [0.0, 0.0, 32.557]], "sites_fractional": [["Ge", 0.0253, 0.0218, 0.439], ["Ge", 0.2268, 0.2171, 0.4261], ["Ge", 0.9846, 0.479, 0.4301], ["Ge", 0.289, 0.7617, 0.4295], ["Ge", 0.4829, 0.9692, 0.4428], ["Ge", 0.7762, 0.2505, 0.437], ["Ge", 0.5149, 0.5104, 0.4511], ["Ge", 0.7352, 0.7016, 0.4362], ["Ge", 0.1305, 0.3747, 0.3885], ["Ge", 0.39, 0.1155, 0.3939], ["Ge", 0.1245, 0.8676, 0.3955], ["Ge", 0.4009, 0.6126, 0.3921], ["Ge", 0.6219, 0.3756, 0.3992], ["Ge", 0.8828, 0.1162, 0.3914], ["Ge", 0.6301, 0.8654, 0.3974], ["Ge", 0.8671, 0.6107, 0.3866], ["Ge", 0.9995, 0.2482, 0.3477], ["Ge", 0.248, 0.9969, 0.3507], ["Ge", 0.9973, 0.7484, 0.35], ["Ge", 0.2579, 0.5053, 0.3491], ["Ge", 0.5049, 0.2522, 0.3514], ["Ge", 0.7481, 0.9949, 0.3511], ["Ge", 0.5058, 0.7527, 0.3489], ["Ge", 0.7403, 0.4871, 0.3475], ["Ge", 0.125, 0.125, 0.3053], ["Ge", 0.375, 0.375, 0.3053], ["Ge", 0.125, 0.625, 0.3053], ["Ge", 0.375, 0.875, 0.3053], ["Ge", 0.625, 0.125, 0.3053], ["Ge", 0.875, 0.375, 0.3053], ["Ge", 0.625, 0.625, 0.3053], ["Ge", 0.875, 0.875, 0.3053], ["Ge", 0.0, 0.0, 0.2617], ["Ge", 0.25, 0.25, 0.2617], ["Ge", 0.0, 0.5, 0.2617], ["Ge", 0.25, 0.75, 0.2617], ["Ge", 0.5, 0.0, 0.2617], ["Ge", 0.75, 0.25, 0.2617], ["Ge", 0.5, 0.5, 0.2617], ["Ge", 0.75, 0.75, 0.2617], ["Ge", 0.125, 0.375, 0.2181], ["Ge", 0.375, 0.125, 0.2181], ["Ge", 0.125, 0.875, 0.2181], ["Ge", 0.375, 0.625, 0.2181], ["Ge", 0.625, 0.375, 0.2181], ["Ge", 0.875, 0.125, 0.2181], ["Ge", 0.625, 0.875, 0.2181], ["Ge", 0.875, 0.625, 0.2181], ["Ge", 0.0, 0.25, 0.1745], ["Ge", 0.25, 0.0, 0.1745], ["Ge", 0.0, 0.75, 0.1745], ["Ge", 0.25, 0.5, 0.1745], ["Ge", 0.5, 0.25, 0.1745], ["Ge", 0.75, 0.0, 0.1745], ["Ge", 0.5, 0.75, 0.1745], ["Ge", 0.75, 0.5, 0.1745], ["Ge", 0.125, 0.125, 0.1309], ["Ge", 0.375, 0.375, 0.1309], ["Ge", 0.125, 0.625, 0.1309], ["Ge", 0.375, 0.875, 0.1309], ["Ge", 0.625, 0.125, 0.1309], ["Ge", 0.875, 0.375, 0.1309], ["Ge", 0.625, 0.625, 0.1309], ["Ge", 0.875, 0.875, 0.1309], ["Ge", 0.0008, 0.0033, 0.0859], ["Ge", 0.2437, 0.2573, 0.0868], ["Ge", 0.0048, 0.4971, 0.0849], ["Ge", 0.2501, 0.7509, 0.0847], ["Ge", 0.4951, 0.0065, 0.0857], ["Ge", 0.7537, 0.2471, 0.0844], ["Ge", 0.497, 0.5002, 0.0861], ["Ge", 0.7472, 0.7556, 0.0882], ["Ge", 0.1267, 0.374, 0.037], ["Ge", 0.3633, 0.1322, 0.0434], ["Ge", 0.1244, 0.8786, 0.0412], ["Ge", 0.3756, 0.6271, 0.0402], ["Ge", 0.6177, 0.3686, 0.0424], ["Ge", 0.8932, 0.1357, 0.0386], ["Ge", 0.6278, 0.8864, 0.044], ["Ge", 0.88, 0.6349, 0.047], ["Ge", 0.0341, 0.2308, 0.9845], ["Ge", 0.2291, 0.0224, 0.9973], ["Ge", 0.976, 0.7765, 0.9992], ["Ge", 0.2633, 0.4957, 0.9928], ["Ge", 0.4704, 0.2669, 0.9957], ["Ge", 0.7737, 0.9923, 0.0011], ["Ge", 0.5246, 0.7421, 0.0004], ["Ge", 0.7341, 0.5231, 0.0103], ["O", 0.5367, 0.5307, 0.9147], ["Mg", 0.124, 0.3895, 0.9161], ["Mg", 0.8405, 0.8681, 0.5061], ["O", 0.1433, 0.7537, 0.5433], ["N", 0.6282, 0.6191, 0.4662], ["Hf", 0.4271, 0.9143, 0.9122], ["Mg", 0.0751, 0.904, 0.5756], ["Mg", 0.6011, 0.6817, 0.5271], ["Mg", 0.1711, 0.1346, 0.689], ["Hf", 0.5554, 0.8373, 0.7327], ["Hf", 0.733, 0.6672, 0.8391], ["Hf", 0.6432, 0.2024, 0.6088], ["O", 0.7792, 0.0963, 0.8166], ["Mg", 0.5991, 0.4844, 0.6226], ["Mg", 0.1609, 0.6827, 0.9148], ["O", 0.6724, 0.9766, 0.7387], ["O", 0.8266, 0.463, 0.5347], ["O", 0.9379, 0.6289, 0.5691], ["O", 0.6587, 0.7975, 0.8009], ["Mg", 0.1984, 0.0769, 0.8296], ["O", 0.7586, 0.7591, 0.8963], ["Mg", 0.1607, 0.585, 0.5048], ["Hf", 0.8696, 0.4688, 0.5997], ["O", 0.899, 0.9812, 0.6919], ["O", 0.4608, 0.1583, 0.6267], ["Mg", 0.2846, 0.0656, 0.5969], ["O", 0.1503, 0.9758, 0.7166], ["Mg", 0.9347, 0.8011, 0.9061], ["N", 0.7226, 0.8134, 0.5464], ["Mg", 0.4527, 0.0047, 0.6614], ["Mg", 0.034, 0.3104, 0.8331], ["N", 0.5519, 0.864, 0.6718], ["O", 0.1934, 0.3536, 0.6352], ["O", 0.4185, 0.4309, 0.6068], ["O", 0.8053, 0.2182, 0.7285], ["O", 0.2628, 0.2939, 0.8998], ["O", 0.7521, 0.3317, 0.5914], ["Hf", 0.271, 0.8758, 0.7508], ["O", 0.3286, 0.9261, 0.632], ["O", 0.0987, 0.3942, 0.7834], ["Mg", 0.3002, 0.5979, 0.7458], ["N", 0.0713, 0.7921, 0.631], ["O", 0.6104, 0.3284, 0.6537], ["O", 0.8784, 0.3464, 0.8087], ["N", 0.3992, 0.9695, 0.724], ["O", 0.6881, 0.4836, 0.7272], ["O", 0.2174, 0.9779, 0.5462], ["Mg", 0.4961, 0.4131, 0.8063], ["Mg", 0.422, 0.178, 0.8429], ["Mg", 0.9074, 0.1219, 0.5228], ["Hf", 0.2388, 0.3324, 0.7535], ["N", 0.4426, 0.7715, 0.5473], ["Mg", 0.7621, 0.255, 0.8376], ["Hf", 0.6853, 0.1335, 0.7676], ["Mg", 0.6653, 0.4074, 0.5421], ["Mg", 0.745, 0.4628, 0.7854], ["O", 0.384, 0.3911, 0.9773], ["O", 0.9326, 0.4551, 0.7178], ["O", 0.0784, 0.4508, 0.8634], ["Mg", 0.0198, 0.5643, 0.7595], ["Mg", 0.8722, 0.1485, 0.6783], ["O", 0.7872, 0.4867, 0.9621], ["Hf", 0.3107, 0.4797, 0.6529], ["O", 0.742, 0.0915, 0.6418], ["Mg", 0.7739, 0.9588, 0.5915], ["N", 0.9829, 0.2827, 0.9348], ["O", 0.5627, 0.2702, 0.5506], ["Mg", 0.2987, 0.1469, 0.9262], ["O", 0.7144, 0.2851, 0.8932], ["Mg", 0.919, 0.0107, 0.8324], ["O", 0.0447, 0.1372, 0.8475], ["O", 0.9421, 0.9901, 0.484], ["Mg", 0.9245, 0.8282, 0.6644], ["O", 0.6439, 0.3043, 0.7933], ["Hf", 0.1157, 0.6427, 0.5907], ["O", 0.1749, 0.5046, 0.5561], ["Mg", 0.8143, 0.5783, 0.6992], ["N", 0.3578, 0.8829, 0.4583], ["Mg", 0.4164, 0.2828, 0.5791], ["Mg", 0.6782, 0.3257, 0.7086], ["O", 0.645, 0.6441, 0.9882], ["O", 0.7064, 0.7301, 0.7154], ["O", 0.2904, 0.7956, 0.9001], ["O", 0.584, 0.5459, 0.5631], ["O", 0.8627, 0.8746, 0.978], ["N", 0.869, 0.6225, 0.8012], ["Mg", 0.5644, 0.9273, 0.8302], ["Hf", 0.2986, 0.83, 0.5198], ["O", 0.2782, 0.2117, 0.5602], ["O", 0.7629, 0.1957, 0.4889], ["O", 0.7801, 0.8345, 0.634], ["O", 0.0802, 0.2543, 0.7178], ["Mg", 0.9952, 0.9264, 0.7364], ["Mg", 0.4309, 0.6674, 0.8994], ["O", 0.8528, 0.7358, 0.4706], ["O", 0.9463, 0.2774, 0.6424], ["N", 0.1372, 0.1149, 0.963], ["Hf", 0.115, 0.6692, 0.6806], ["O", 0.3374, 0.5492, 0.8662], ["O", 0.7924, 0.5246, 0.8818], ["Mg", 0.6283, 0.4354, 0.8748], ["N", 0.028, 0.2425, 0.5442], ["Mg", 0.0057, 0.1572, 0.6005], ["Mg", 0.4586, 0.2741, 0.6767], ["Mg", 0.7, 0.6121, 0.9297], ["Mg", 0.8896, 0.6075, 0.5105], ["N", 0.1366, 0.1271, 0.4579], ["O", 0.4817, 0.7983, 0.8625], ["N", 0.0219, 0.5209, 0.48], ["Mg", 0.6535, 0.7252, 0.6552], ["O", 0.338, 0.4565, 0.7819], ["N", 0.294, 0.1961, 0.7928], ["N", 0.9735, 0.7194, 0.7148], ["O", 0.022, 0.5311, 0.6357], ["Mg", 0.6173, 0.1445, 0.5163], ["O", 0.3351, 0.0437, 0.8728], ["Mg", 0.3925, 0.7671, 0.6522], ["N", 0.2309, 0.528, 0.9402], ["Mg", 0.1693, 0.1366, 0.5217], ["Hf", 0.3826, 0.4228, 0.9071], ["O", 0.9368, 0.8859, 0.79], ["N", 0.7646, 0.5717, 0.6327], ["Mg", 0.0561, 0.7727, 0.8133], ["O", 0.1679, 0.6519, 0.787], ["Mg", 0.7234, 0.9511, 0.6792], ["O", 0.6484, 0.0561, 0.5669], ["Hf", 0.0534, 0.39, 0.6756], ["Mg", 0.5699, 0.9095, 0.5443], ["Mg", 0.8365, 0.3778, 0.9216], ["O", 0.0388, 0.7102, 0.8693], ["N", 0.1806, 0.5051, 0.7047], ["O", 0.4094, 0.8409, 0.791], ["Mg", 0.7377, 0.9314, 0.9099], ["O", 0.0304, 0.7338, 0.9514], ["O", 0.9048, 0.9695, 0.8915], ["Mg", 0.9544, 0.3698, 0.5084], ["Mg", 0.6259, 0.1558, 0.9197], ["Mg", 0.2102, 0.5137, 0.8262], ["O", 0.3158, 0.2151, 0.7076], ["O", 0.4774, 0.2086, 0.9446], ["Mg", 0.3104, 0.8381, 0.8414], ["Mg", 0.9419, 0.3132, 0.7537], ["O", 0.4654, 0.6718, 0.7439], ["O", 0.3398, 0.9929, 0.9582], ["Mg", 0.1658, 0.3401, 0.5729], ["O", 0.7141, 0.0476, 0.9553], ["O", 0.42, 0.4347, 0.699], ["O", 0.4785, 0.3347, 0.8611], ["O", 0.5266, 0.0825, 0.8012], ["Mg", 0.5027, 0.6912, 0.8051], ["O", 0.5104, 0.6216, 0.6496], ["O", 0.581, 0.9996, 0.8892], ["O", 0.496, 0.7826, 0.9483], ["O", 0.5536, 0.2003, 0.7234], ["Mg", 0.005, 0.1105, 0.9082], ["Hf", 0.4161, 0.123, 0.7522], ["Mg", 0.5417, 0.556, 0.7093], ["O", 0.5416, 0.0126, 0.4907], ["Mg", 0.8005, 0.7143, 0.5907], ["Mg", 0.9515, 0.5592, 0.8553], ["O", 0.2572, 0.7534, 0.7059], ["O", 0.8957, 0.3494, 0.4482], ["O", 0.1847, 0.9102, 0.8072], ["O", 0.9313, 0.01, 0.5713], ["Mg", 0.1752, 0.9191, 0.6571], ["N", 0.2684, 0.6377, 0.6275], ["Mg", 0.4295, 0.6082, 0.5845], ["N", 0.608, 0.5497, 0.8221], ["O", 0.2549, 0.6933, 0.4772], ["O", 0.1355, 0.0766, 0.6321], ["Mg", 0.8224, 0.7671, 0.7622]]}, "structure_after_r2scan": {"lattice_angstrom": [[11.361, 0.0, 0.0], [0.0, 11.361, 0.0], [0.0, 0.0, 32.557]], "sites_fractional": [["Ge", 0.0186, 0.0232, 0.441], ["Ge", 0.2189, 0.2119, 0.4253], ["Ge", 0.9812, 0.4823, 0.4331], ["Ge", 0.2861, 0.7632, 0.4322], ["Ge", 0.4786, 0.9719, 0.4442], ["Ge", 0.7734, 0.2547, 0.4383], ["Ge", 0.5095, 0.5139, 0.4551], ["Ge", 0.7304, 0.7047, 0.4381], ["Ge", 0.1259, 0.3787, 0.3901], ["Ge", 0.3879, 0.1167, 0.3938], ["Ge", 0.1207, 0.8681, 0.3964], ["Ge", 0.3964, 0.6126, 0.3933], ["Ge", 0.6172, 0.3792, 0.3993], ["Ge", 0.8783, 0.1186, 0.3918], ["Ge", 0.6271, 0.8681, 0.3983], ["Ge", 0.8653, 0.6127, 0.3884], ["Ge", 0.9991, 0.2478, 0.3488], ["Ge", 0.2455, 0.9961, 0.3515], ["Ge", 0.9959, 0.7476, 0.3502], ["Ge", 0.2565, 0.5043, 0.3492], ["Ge", 0.504, 0.2525, 0.351], ["Ge", 0.7467, 0.9945, 0.3509], ["Ge", 0.5035, 0.7512, 0.3502], ["Ge", 0.7404, 0.4878, 0.3487], ["Ge", 0.125, 0.125, 0.3053], ["Ge", 0.375, 0.375, 0.3053], ["Ge", 0.125, 0.625, 0.3053], ["Ge", 0.375, 0.875, 0.3053], ["Ge", 0.625, 0.125, 0.3053], ["Ge", 0.875, 0.375, 0.3053], ["Ge", 0.625, 0.625, 0.3053], ["Ge", 0.875, 0.875, 0.3053], ["Ge", 0.0, 0.0, 0.2617], ["Ge", 0.25, 0.25, 0.2617], ["Ge", 0.0, 0.5, 0.2617], ["Ge", 0.25, 0.75, 0.2617], ["Ge", 0.5, 0.0, 0.2617], ["Ge", 0.75, 0.25, 0.2617], ["Ge", 0.5, 0.5, 0.2617], ["Ge", 0.75, 0.75, 0.2617], ["Ge", 0.125, 0.375, 0.2181], ["Ge", 0.375, 0.125, 0.2181], ["Ge", 0.125, 0.875, 0.2181], ["Ge", 0.375, 0.625, 0.2181], ["Ge", 0.625, 0.375, 0.2181], ["Ge", 0.875, 0.125, 0.2181], ["Ge", 0.625, 0.875, 0.2181], ["Ge", 0.875, 0.625, 0.2181], ["Ge", 0.0, 0.25, 0.1745], ["Ge", 0.25, 0.0, 0.1745], ["Ge", 0.0, 0.75, 0.1745], ["Ge", 0.25, 0.5, 0.1745], ["Ge", 0.5, 0.25, 0.1745], ["Ge", 0.75, 0.0, 0.1745], ["Ge", 0.5, 0.75, 0.1745], ["Ge", 0.75, 0.5, 0.1745], ["Ge", 0.125, 0.125, 0.1309], ["Ge", 0.375, 0.375, 0.1309], ["Ge", 0.125, 0.625, 0.1309], ["Ge", 0.375, 0.875, 0.1309], ["Ge", 0.625, 0.125, 0.1309], ["Ge", 0.875, 0.375, 0.1309], ["Ge", 0.625, 0.625, 0.1309], ["Ge", 0.875, 0.875, 0.1309], ["Ge", 0.9996, 0.0038, 0.0866], ["Ge", 0.243, 0.2571, 0.0878], ["Ge", 0.0026, 0.4983, 0.0862], ["Ge", 0.2499, 0.7508, 0.0861], ["Ge", 0.4951, 0.0061, 0.0868], ["Ge", 0.7522, 0.2486, 0.0854], ["Ge", 0.4954, 0.501, 0.0868], ["Ge", 0.7451, 0.7572, 0.0885], ["Ge", 0.1233, 0.3738, 0.039], ["Ge", 0.3627, 0.1304, 0.0451], ["Ge", 0.1239, 0.8773, 0.0428], ["Ge", 0.3738, 0.628, 0.0413], ["Ge", 0.6164, 0.3697, 0.0434], ["Ge", 0.8885, 0.1353, 0.0399], ["Ge", 0.6231, 0.8856, 0.0436], ["Ge", 0.8775, 0.6345, 0.048], ["Ge", 0.0291, 0.2302, 0.9878], ["Ge", 0.2273, 0.022, 0.9998], ["Ge", 0.9745, 0.7759, 0.0013], ["Ge", 0.2591, 0.4955, 0.9966], ["Ge", 0.4661, 0.2688, 0.9988], ["Ge", 0.7693, 0.9923, 0.0023], ["Ge", 0.5194, 0.7428, 0.0003], ["Ge", 0.7305, 0.5251, 0.0118], ["O", 0.533, 0.5301, 0.9185], ["Mg", 0.117, 0.3902, 0.92], ["Mg", 0.8296, 0.8735, 0.5079], ["O", 0.138, 0.7549, 0.5457], ["N", 0.6234, 0.6233, 0.4681], ["Hf", 0.4072, 0.915, 0.9097], ["Mg", 0.066, 0.9071, 0.578], ["Mg", 0.5902, 0.6885, 0.5296], ["Mg", 0.1608, 0.143, 0.6916], ["Hf", 0.5428, 0.8433, 0.7344], ["Hf", 0.7306, 0.6679, 0.8412], ["Hf", 0.6341, 0.2071, 0.6108], ["O", 0.7739, 0.0997, 0.8187], ["Mg", 0.5892, 0.4888, 0.6243], ["Mg", 0.1534, 0.678, 0.9157], ["O", 0.663, 0.9795, 0.7415], ["O", 0.8176, 0.468, 0.5364], ["O", 0.928, 0.6359, 0.5712], ["O", 0.6558, 0.7989, 0.8046], ["Mg", 0.1951, 0.0778, 0.8328], ["O", 0.7534, 0.7582, 0.8992], ["Mg", 0.1534, 0.5919, 0.5088], ["Hf", 0.859, 0.4763, 0.6021], ["O", 0.8894, 0.9821, 0.6944], ["O", 0.4531, 0.1627, 0.6282], ["Mg", 0.2752, 0.0718, 0.5993], ["O", 0.1423, 0.9824, 0.719], ["Mg", 0.9294, 0.8017, 0.9075], ["N", 0.7112, 0.8188, 0.548], ["Mg", 0.4413, 0.0093, 0.6641], ["Mg", 0.0365, 0.3137, 0.8339], ["N", 0.5408, 0.8674, 0.6736], ["O", 0.1818, 0.3564, 0.6385], ["O", 0.4082, 0.434, 0.6096], ["O", 0.796, 0.2198, 0.731], ["O", 0.2572, 0.2979, 0.9057], ["O", 0.7427, 0.3384, 0.5938], ["Hf", 0.2621, 0.8846, 0.7539], ["O", 0.316, 0.933, 0.6348], ["O", 0.0971, 0.4137, 0.7864], ["Mg", 0.2993, 0.6079, 0.7496], ["N", 0.0618, 0.7974, 0.6335], ["O", 0.6009, 0.333, 0.6557], ["O", 0.8782, 0.3491, 0.8114], ["N", 0.3923, 0.9771, 0.7269], ["O", 0.6769, 0.485, 0.7297], ["O", 0.2084, 0.9823, 0.5483], ["Mg", 0.4924, 0.4165, 0.808], ["Mg", 0.4122, 0.1861, 0.8444], ["Mg", 0.8988, 0.1249, 0.525], ["Hf", 0.2333, 0.3445, 0.7548], ["N", 0.4321, 0.7792, 0.5503], ["Mg", 0.7607, 0.2577, 0.8398], ["Hf", 0.6757, 0.1359, 0.7706], ["Mg", 0.6566, 0.4141, 0.5444], ["Mg", 0.7373, 0.4647, 0.7873], ["O", 0.3806, 0.3931, 0.9816], ["O", 0.9185, 0.4575, 0.7196], ["O", 0.0758, 0.4515, 0.867], ["Mg", 0.0026, 0.5635, 0.7597], ["Mg", 0.8614, 0.1487, 0.6807], ["O", 0.7855, 0.4876, 0.9643], ["Hf", 0.3001, 0.4824, 0.6556], ["O", 0.7312, 0.0953, 0.6439], ["Mg", 0.7647, 0.9648, 0.5939], ["N", 0.9765, 0.2819, 0.9385], ["O", 0.554, 0.277, 0.5518], ["Mg", 0.2955, 0.1499, 0.9298], ["O", 0.7082, 0.2836, 0.8957], ["Mg", 0.9141, 0.0149, 0.8341], ["O", 0.0403, 0.1409, 0.8505], ["O", 0.9359, 0.9934, 0.4858], ["Mg", 0.9136, 0.8277, 0.6672], ["O", 0.6398, 0.3082, 0.7975], ["Hf", 0.1052, 0.6471, 0.5943], ["O", 0.1668, 0.5084, 0.5597], ["Mg", 0.7994, 0.5814, 0.7013], ["N", 0.3554, 0.8844, 0.4599], ["Mg", 0.4077, 0.2887, 0.5803], ["Mg", 0.6712, 0.3278, 0.71], ["O", 0.6426, 0.6465, 0.9899], ["O", 0.7044, 0.7366, 0.7166], ["O", 0.2751, 0.7966, 0.8998], ["O", 0.5717, 0.5514, 0.5647], ["O", 0.8617, 0.875, 0.9826], ["N", 0.8643, 0.6225, 0.8023], ["Mg", 0.5471, 0.9273, 0.8301], ["Hf", 0.29, 0.8347, 0.5222], ["O", 0.2693, 0.2166, 0.5623], ["O", 0.7575, 0.1989, 0.4897], ["O", 0.7709, 0.839, 0.6357], ["O", 0.0727, 0.2631, 0.7219], ["Mg", 0.9879, 0.9262, 0.7382], ["Mg", 0.4316, 0.668, 0.9018], ["O", 0.8461, 0.7402, 0.4728], ["O", 0.9362, 0.2784, 0.6458], ["N", 0.1339, 0.1167, 0.9678], ["Hf", 0.1125, 0.6761, 0.6843], ["O", 0.3274, 0.5548, 0.8713], ["O", 0.7888, 0.5226, 0.8842], ["Mg", 0.622, 0.4349, 0.8768], ["N", 0.019, 0.2451, 0.5465], ["Mg", 0.9946, 0.1615, 0.603], ["Mg", 0.4497, 0.2786, 0.6786], ["Mg", 0.6978, 0.6107, 0.9312], ["Mg", 0.8828, 0.6121, 0.5127], ["N", 0.1328, 0.1259, 0.459], ["O", 0.4686, 0.7942, 0.8629], ["N", 0.0158, 0.5245, 0.4832], ["Mg", 0.6432, 0.7293, 0.6573], ["O", 0.3347, 0.4638, 0.7851], ["N", 0.2846, 0.2052, 0.7953], ["N", 0.9736, 0.7272, 0.7198], ["O", 0.0106, 0.5339, 0.6377], ["Mg", 0.6103, 0.1521, 0.5175], ["O", 0.3289, 0.0573, 0.8772], ["Mg", 0.3823, 0.7734, 0.6538], ["N", 0.2223, 0.5285, 0.9449], ["Mg", 0.1608, 0.141, 0.5241], ["Hf", 0.3759, 0.4269, 0.9102], ["O", 0.9307, 0.8896, 0.7926], ["N", 0.7539, 0.5772, 0.6348], ["Mg", 0.0491, 0.7778, 0.8156], ["O", 0.1958, 0.6775, 0.7976], ["Mg", 0.7133, 0.9529, 0.6815], ["O", 0.6425, 0.0634, 0.5678], ["Hf", 0.0416, 0.3941, 0.6777], ["Mg", 0.561, 0.9177, 0.5458], ["Mg", 0.8309, 0.3774, 0.9233], ["O", 0.0297, 0.7081, 0.8707], ["N", 0.1701, 0.5112, 0.7085], ["O", 0.4081, 0.844, 0.7912], ["Mg", 0.7275, 0.9309, 0.9088], ["O", 0.0253, 0.7351, 0.9532], ["O", 0.8986, 0.9702, 0.8935], ["Mg", 0.9461, 0.3735, 0.5113], ["Mg", 0.6175, 0.1522, 0.9207], ["Mg", 0.208, 0.5172, 0.8286], ["O", 0.3065, 0.2216, 0.7096], ["O", 0.4751, 0.2091, 0.9486], ["Mg", 0.2904, 0.7932, 0.8377], ["Mg", 0.9303, 0.3144, 0.7552], ["O", 0.466, 0.6726, 0.746], ["O", 0.3336, 0.9906, 0.9602], ["Mg", 0.1559, 0.3437, 0.5761], ["O", 0.7112, 0.0445, 0.956], ["O", 0.4071, 0.4371, 0.7025], ["O", 0.4692, 0.3407, 0.8639], ["O", 0.5167, 0.0892, 0.8037], ["Mg", 0.5045, 0.6929, 0.8059], ["O", 0.5003, 0.6236, 0.6517], ["O", 0.57, 0.9967, 0.8902], ["O", 0.4839, 0.7831, 0.9492], ["O", 0.5457, 0.2081, 0.7264], ["Mg", 0.9978, 0.1125, 0.9101], ["Hf", 0.4062, 0.1318, 0.7542], ["Mg", 0.5317, 0.556, 0.7105], ["O", 0.5343, 0.0201, 0.4917], ["Mg", 0.7902, 0.721, 0.5923], ["Mg", 0.9465, 0.5546, 0.8557], ["O", 0.2535, 0.7572, 0.7107], ["O", 0.8918, 0.353, 0.4499], ["O", 0.1803, 0.9152, 0.8104], ["O", 0.9224, 0.013, 0.573], ["Mg", 0.162, 0.9285, 0.6591], ["N", 0.258, 0.642, 0.6313], ["Mg", 0.4168, 0.6116, 0.5873], ["N", 0.6039, 0.5518, 0.8256], ["O", 0.252, 0.694, 0.4794], ["O", 0.1248, 0.0847, 0.6343], ["Mg", 0.8141, 0.7724, 0.7646]]}, "definitions": "The barrier for holes is the channel's valence edge less the insulator's, and that for electrons is the insulator's conduction edge less the channel's. By our own rule, the glass's valence edge passes over one filled level for every 20 anions, which in oxides usually puts it 0.2 to 0.7 eV under the highest, and with nitrogen can put it further. Its conduction edge passes over up to as many empty levels that are spread over fewer than ten atoms.", "run_times": ["r²SCAN and HSE06 on the channel's crystal in our DFT code (8 atoms): 44 s on 16 vCPUs (Intel Xeon).", "melt, quench and vibrations of the glass with PET-MAD, 6 runs (125 atoms): 2,542 to 2,784 s each on 4 vCPUs (AMD EPYC).", "r²SCAN relaxation of the glass in our DFT code, 6 runs (125 atoms): 129 to 485 s each on 16 vCPUs (AMD EPYC).", "levels of the glass in our DFT code, once with HSE06 and twice with dielectric-dependent PBE0, 6 runs (125 atoms): 447 to 777 s each on 16 vCPUs (AMD EPYC, Intel Xeon).", "melt and quench of the insulator on the channel with PET-MAD, 10 runs (259 atoms): 1,091 to 1,619 s each on 16 vCPUs (AMD EPYC).", "r²SCAN relaxation of the stack in our DFT code, 10 runs (259 atoms): 233 to 690 s each on 16 vCPUs (AMD EPYC, Intel Xeon)."]}